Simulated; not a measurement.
{"formula": "TaNbPtAu", "space_group": "P4mm", "property": "optical response and colour of a metal", "method": {"name": "r²SCAN", "program": "dft", "known_error": "In our tests on 21 metals, its reflectance near 633 nm missed the measured one by 4 percentage points in the median, but by 19 to 28 in copper, TiN and AuAl₂, and in an earlier test by 38 in VN."}, "notes": ["The spectrum is that of independent particles, without local fields or spin–orbit coupling. The free electrons' damping isn't calculated, but taken as 0.1 eV. The transitions between bands are smeared by 0.1 eV, and their lifetimes, which would smooth peaks and dips, are left out.", "A reflectance is a flat surface's at normal incidence, and the colour is that of its mirror reflection in daylight. They and ε are means over polarisations. The film is free-standing and has that mean ε, and the sunlight is AM1.5G. The sphere is far smaller than the wavelength, and a value for a range is a mean over photon energy. The dip is the lowest clear local minimum from 390 to 750 nm, and its place is only rough.", "r²SCAN puts the filled d bands of Au too high, so any transitions from them begin too low, in a true metal by some tenths of an eV.", "The lowest plasmon is taken as the first energy at which ε₁ rises through zero with an ε₂ under 2, or under 5 if that zero is sharp. The strongest peak of energy loss can lie far higher. Over 8 eV ε₁ often grazes zero, so the plasmon can be many eV wide, and another zero could have counted. Its energy hasn't been tested against measurement."], "structure": {"cell": {"a": 3.375, "c": 6.035}, "sites": [["Ta", "1a", 0, 0, 0], ["Nb", "1b", 0.5, 0.5, 0.2867], ["Pt", "1b", 0.5, 0.5, 0.7866], ["Au", "1a", 0, 0, 0.523]], "relaxed_in": "r²SCAN", "starting_structure": "a calculated one from the Alexandria database"}, "values": {"unscreened_plasma_energy_of_free_electrons_eV": 3.56, "least_unscreened_plasma_energy_over_polarisations_eV": 2.52, "polarisation_of_plasmon_and_onset": "across c", "lowest_plasmon_eV": 14.58, "interband_onset_eV": null, "reflectance_percent": {"450 nm": 51, "550 nm": 55, "633 nm": 52, "650 nm": 52}, "permittivity_at_633_nm": {"ε1": 9.1, "ε2": 24}, "dip_in_reflectance": {"wavelength_nm": 410, "reflectance_percent": 48}, "interband_ε2": {"0.5 eV": 72, "0.75 eV": 30, "1 eV": 30, "1.25 eV": 28, "1.5 eV": 21, "2 eV": 23, "3 eV": 18, "5 eV": 12}, "colour_CIELAB": {"L*": 78, "a*": -3, "b*": 3, "C*": 4}, "sunlight_absorbed_by_an_opaque_piece_percent": 45, "daylight_through_a_10_nm_film_percent": 18, "width_of_hyperbolic_range_eV": 0.0, "absorption_of_a_small_sphere_in_water_um2_per_um3": {"400 to 700 nm": 10, "700 to 1350 nm": 4.6}, "mean_interband_ε2_from_800_to_2500_nm": 32}, "ground_state": {"method": "r²SCAN", "program": "dft", "energy_above_hull_meV_per_atom": 73, "magnetic_order": "none"}, "notes_on_the_results": {"notes": ["The free electrons' plasma energy is 3.56 eV (4.0 across c and 2.5 along c). The plasmon is given for light polarised across c, where the crystal conducts best. That polarisation's ε₁ first rises through zero at 0.92 eV, but with an ε₂ of 31 that is too damped to count as a plasmon. The lowest zero that is sharp, or has little loss, is the plasmon at 14.58 eV.", "For light polarised across c, the ε₂ of the transitions between bands is already over 1 at 0.3 eV, the lowest energy that is looked at, so no onset is given. A clear window, in which it stays under 1 just above the plasmon, is looked for only where the plasmon lies under 5 eV.", "At 633 nm, depending on the polarisation, it reflects 55% across c and 46% along c, a contrast of 9 points.", "The absorption of a small sphere of it in water has no strong, clear peak between 0.5 and 5 eV, but rises to 43 μm² per μm³ by 5 eV. The sphere's plasmon needs ε₁ near −3.5 and a small ε₂.", "From 4.02 eV to 4.40 eV, ε₁ is negative for one polarisation and positive for another, and that is the widest of several such stretches. But to count as hyperbolic it has to be larger in size than ε₂ in both, and no such range is 0.05 eV wide. Within that stretch it comes nearest at 4.28 eV, where ε is −1.3 + 14i across c and 2.4 + 18i along c."]}, "run_times": {"this_property": ["r²SCAN single point with independent-particle optics (4 atoms, 810 k-points, 405-point k-mesh for the optics, 69 bands, k·p interpolation between the k-points): 57 s on 4 vCPUs (Intel Xeon)."]}}